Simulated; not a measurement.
{"formula": "Mg3PN", "space_group": "P4/mbm", "property": "lattice thermal conductivity", "of": {"temperature_K": 300}, "method": {"name": "harmonic phonons by finite displacements in r²SCAN", "program": "Our DFT code for the forces and phonopy 4.13 for the interpolation, with our own scripts for the force constants and sums", "known_error": "In our tests of r²SCAN, 11 of 136 crystals with a measured structure had an imaginary mode, and in 7 crystals whose lowest mode was at 20i to 73i cm⁻¹, VASP's lay within 9 cm⁻¹ of it."}, "notes": ["The remaining notes are on the crystal's structure and ground state.", "The gap in r²SCAN is typically 20 to 30% too narrow, by our tests."], "caution": "Some of these results are doubtful; see the notes after them.", "values": {"conductivity_W_per_m_K": null}, "structure": {"cell": {"a": 5.858, "c": 4.184}, "sites": [["Mg", "2a", 0, 0, 0], ["Mg", "4h", 0.2059, 0.7059, 0.5], ["P", "2d", 0, 0.5, 0], ["N", "2b", 0, 0, 0.5]], "relaxed_in": "r²SCAN", "starting_structure": "a calculated one from the Open Quantum Materials Database"}, "ground_state": {"method": "r²SCAN", "program": "our DFT code", "energy_above_hull_meV_per_atom": 0, "magnetic_order": "none"}, "notes_on_the_results": {"notes": ["No conductivity was calculated, since the Boltzmann equation needs every phonon to be real.", "There are imaginary modes at 2 of the 10 wavevectors that were calculated. The lowest calculated mode is 62i cm⁻¹ at Z. It has 93% of its kinetic energy on Mg. Mg moves furthest. So the crystal would distort at 0 K, unless zero-point motion prevents it. Heat can make such a structure stable, which harmonic phonons can't show."]}, "run_times": {"this_property": ["Our DFT code, r²SCAN single point (10 atoms, 256 k-points): 10 s on 4 vCPUs (AMD EPYC).", "Our DFT code, r²SCAN single point, 52 runs: from 10 s (10 atoms, 256 k-points) to 91 s (40 atoms, 64 k-points) on 16 vCPUs, summing to 28 min.", "Our DFT code, r²SCAN DFPT permittivity and Born charges with their ground state (10 atoms, 175 k-points, further k-points of its own for the field's response): 13 s on 16 vCPUs (AMD EPYC).", "phonopy, phonon spectrum and thermal properties from given force constants (10 atoms): 3 s on 4 vCPUs (AMD EPYC).", "phonopy, phonon density of states from given force constants (10 atoms): 3 s on 4 vCPUs (AMD EPYC).", "Together these used 7.7 vCPU-hours."]}}